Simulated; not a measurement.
{"formula": "Sc6Mn2In", "space_group": "Immm", "property": "altermagnetism and spin splitting", "method": {"name": "r²SCAN", "program": "dft", "known_error": "Its classing of a given order agreed with a second analysis for all 137 antiferromagnets in our tests, so it is as sure as the calculated order and structure."}, "notes": ["These values belong to the calculated collinear order, which may well not be the real one, and another order would have others.", "The remaining notes are on the crystal's structure and ground state.", "A non-collinear magnetic order, of which none was calculated, may be lower.", "r²SCAN can give a metal moments that are too large, or that the real one lacks, and can choose the wrong order."], "caution": "The crystal's structure or ground state is in some doubt; see the notes after the results.", "structure": {"cell": {"a": 9.255, "b": 8.934, "c": 9.533}, "sites": [["Sc", "8l", 0, 0.2865, 0.2424], ["Sc", "8m", 0.2151, 0, 0.1849], ["Sc", "8n", 0.2815, 0.3123, 0], ["Mn", "4g", 0, 0.1353, 0], ["Mn", "4i", 0, 0, 0.3721], ["In", "2b", 0, 0.5, 0.5], ["In", "2d", 0.5, 0, 0.5]], "relaxed_in": "r²SCAN", "starting_structure": "a calculated one from the Alexandria database"}, "values": {"is_altermagnet": false, "largest_spin_moment_within_a_sphere_μB": 3.32}, "ground_state": {"method": "r²SCAN", "program": "dft", "energy_above_hull_meV_per_atom": 62, "magnetic_order": "antiferromagnetic"}, "notes_on_the_results": {"notes": ["In the calculated order, spins are opposed in all of the Mn1–Mn1 pairs at 2.42 Å and in none of the Mn2–Mn2 pairs at 2.44 Å. An element's sites are numbered as they come in the structure. The real crystal's pattern can be another.", "It isn't an altermagnet, since a translation takes one spin's atoms to the other's, which makes the two spins' bands the same at every k-point. None of the orders that were searched is one.", "The remaining notes are on the crystal's structure and ground state.", "In its magnetic order, a distortion shifts atoms by up to 0.03 Å, which is averaged out in the structure that is given."]}}